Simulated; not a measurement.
{"formula": "Np2H2TeS", "space_group": "P-3m1", "property": "electric field gradients and quadrupole couplings", "method": {"name": "r²SCAN", "program": "dft", "known_error": "In our tests on 74 crystals, none a known magnet or with a U, 83 quadrupole couplings lay typically 10% from the measured ones, but small ones can be far off, and in four salts with nearly degenerate d orbitals Fe's Mössbauer splittings were mostly 1.6 to 3 times too large."}, "notes": ["The gradients are for atoms at rest. Vzz is the tensor's principal value of largest size. A coupling is the size of eQVzz/h, for the isotope's tabulated quadrupole moment Q (Stone, IAEA, INDC(NDS)-0833, 2021).", "Spin–orbit coupling is left out, which can move the gradients at and beside Np and Te. In our tests it moved some heavy elements' by next to nothing, and Bi's in Bi₂Se₃ by over half.", "The gradients are those of the magnetic state, whose order, uneven filling of the orbitals or slight distortion can give a site a gradient or an asymmetry that the structure's symmetry forbids. Where it makes a site's atoms differ, the largest is given. An NQR line leaves out the hyperfine field of that order, which would split it.", "Our tests had no ²H.", "The remaining notes are on the crystal's structure and ground state.", "A partly filled 5f shell has several states in r²SCAN, and a calculation can end in one that is up to 0.1 eV per atom above the lowest, with another gap and another ranking of the magnetic orders.", "The ground state's moments on neptunium are the spins alone, without the orbital moments that spin–orbit coupling brings. The real moments on neptunium, and their order, may be quite different, or they may vanish.", "r²SCAN puts the filled 5f levels of neptunium too high and the empty ones too low, so the real gap may be much wider than r²SCAN's.", "The ground state's two gaps alone don't show whether spin–orbit coupling has inverted the bands.", "With spin–orbit coupling a gap in r²SCAN is usually too narrow, unless the bands are inverted, so it needn't be nearer the real one than the gap without.", "r²SCAN can choose the wrong magnetic order, or give one to a crystal that really has none."], "caution": "The crystal's structure or ground state is in some doubt; see the notes after the results.", "structure": {"cell": {"a": 4.007, "c": 8.12}, "sites": [["Np", "2d", "1/3", "2/3", 0.2731], ["H", "2d", "1/3", "2/3", 0.7351], ["Te", "1a", 0, 0, 0], ["S", "1b", 0, 0, 0.5]], "relaxed_in": "r²SCAN", "starting_structure": "a calculated one from the Alexandria database"}, "values": {"sites": {"Np": {"Vzz_1e21_V_per_m2": null}, "H": {"Vzz_1e21_V_per_m2": -0.43, "asymmetry": 0.0, "isotope": "2H", "quadrupole_coupling_size_MHz": 0.03, "highest_NQR_line_MHz": 0.023}, "Te": {"Vzz_1e21_V_per_m2": 10.1, "asymmetry": 0.0}, "S": {"Vzz_1e21_V_per_m2": 0.89, "asymmetry": 0.0, "Vzz_axis": "along c", "isotope": "33S", "quadrupole_coupling_size_MHz": 1.49, "highest_NQR_line_MHz": 0.746}}}, "ground_state": {"method": "r²SCAN", "program": "dft", "energy_above_hull_meV_per_atom": 14, "magnetic_order": "antiferromagnetic", "kind_of_order_is_decided_in_this_method": false}, "notes_on_the_results": {"notes": ["In 10²¹ V/m², Vzz comes out as +20.2 (asymmetry 0.00) at Np. That isn't given as a value, since the f shell may be partly filled, and this calculation can't be relied on for which of its orbitals are filled.", "By Löwdin's projections, S's p orbital along the axis of Vzz holds 1.51 electrons, and the two across it 1.55 each on average. These counts move charge from anions to cations, so they compare only between sites with like neighbours, and to about 0.03 electron. In our tests an imbalance of under 0.2 electron followed the gradient poorly.", "The remaining notes are on the crystal's structure and ground state.", "Its orders lie further apart than couplings of spins could put them, mostly by their fillings of the 5f orbitals, so the order is in doubt."]}, "run_times": {"this_property": ["r²SCAN single point with electric field gradients (12 atoms, 225 k-points, spin-polarised): 65 s on 4 vCPUs (Intel Xeon).", "r²SCAN single point (12 atoms, 225 k-points, spin-polarised): 47 s on 4 vCPUs (Intel Xeon).", "Together these used 7.5 vCPU-minutes."]}}